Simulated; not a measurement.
{"formula": "Cs8Au5I", "space_group": "I-4", "property": "orbital make-up of the electronic states", "method": {"name": "r²SCAN, with Löwdin's projections of the states", "program": "our DFT code", "known_error": "In our tests on 61 crystals, our DFT code and VASP agreed within 0.05 eV on a centre and 1 point on a share nine times in ten, but another choice of orbitals often changes a share by 10 to 60% of itself, and typically moves a centre by 0.1 eV, or by 0.3 for an early metal's d and 0.7 for a metal's p."}, "notes": ["Our DFT code projects the states on free atoms' orbitals, made orthogonal by Löwdin's method, and our own script averages over energy, so counts and shares are approximate.", "A shell's centre is the mean energy of the middle 80% of its filled states, over all its element's atoms, and its marks are the means around their 10% and 90% points. Its count includes its share of the bonds, so a formally empty shell has one too.", "Energies are from the Fermi level, and states are counted down to −12 eV, or −17 for Cs 5p and I 5p. A shell may have gaps between its marks, so its centre is a mean and needn't be a level. Weight in a distant band can pull a mark far out, and the centre too.", "Densities of states are of both spins, and are converged to about 5%, except beside narrow peaks and in dips. Those at the Fermi level are averaged over about 0.1 eV, so beside a steep edge they take in its tail.", "The empty d shell of Cs isn't projected on, though those of Ca, Sr and Ba are. So the other atoms' figures take in part of that weight, and can read up to about a fifth higher than they would beside one of those three.", "These states are calculated without spin–orbit coupling, which would split Au 5d, Cs 5p and I 5p."], "caution": "Some of these results are doubtful; see the notes after them.", "structure": {"cell": {"a": 10.976, "c": 10.87}, "sites": [["Cs", "8g", 0.0757, 0.3201, 0.9413], ["Cs", "8g", 0.0744, 0.1669, 0.3004], ["Au", "2a", 0, 0, 0], ["Au", "8g", 0.1298, 0.2498, 0.619], ["I", "2c", 0, 0.5, 0.25]], "relaxed_in": "r²SCAN", "starting_structure": "a calculated one from the Alexandria database"}, "values": {"filled_shells": {"Cs 5p": {"electrons_per_atom": 6.0, "centre_eV": -10.9, "lower_mark_eV": -11.2, "upper_mark_eV": -10.7}, "Au 5d": {"electrons_per_atom": 9.9, "centre_eV": -4.29, "lower_mark_eV": -4.4, "upper_mark_eV": -4.2}, "I 5p": {"electrons_per_atom": 5.7, "centre_eV": -4.65, "lower_mark_eV": -4.7, "upper_mark_eV": -4.3}}, "states_at_the_fermi_level_per_eV_per_atom": 0.84, "mean_states_per_eV_per_atom_in_ranges_from_the_fermi_level": {"−1.5 to 0 eV": 0.097, "−0.3 to 0 eV": 0.49, "0 to 0.3 eV": 0.9, "0 to 1.5 eV": 0.94}, "shares_at_the_fermi_level_percent": {"I 5p": 1, "the rest": 99}, "states_at_the_fermi_level_per_eV_per_atom_of_its_element": {"Au 5d": 0.009, "I 5p": 0.12}}, "ground_state": {"method": "r²SCAN", "program": "our DFT code", "energy_above_hull_meV_per_atom": 26, "magnetic_order": "none"}, "notes_on_the_results": {"notes": ["Within 1.5 eV of the Fermi level the density of states, per eV and atom and averaged over about 0.1 eV, is highest (1.37) at +1.45 eV. Unaveraged, it is under 0.002, as in a gap or a very light band, from about −3.23 to −0.23 eV.", "The rest of the states lies in shells that aren't named, such as most elements' outer s, or in no orbital, as between the atoms. At the Fermi level it is so large that the named shells are a poor description. Most metals' empty p shells aren't projected on, so their neighbours' counts and shares take in part of that weight.", "The remaining notes are on the crystal's structure and ground state.", "The ground state's Fermi level lies about 0.2 eV above a gap of about 3.0 eV, with 2 electrons between them for every 14 atoms."]}, "run_times": {"this_property": ["Our DFT code, r²SCAN single point with density of states (14 atoms, 5×5×5 k-mesh, 9×9×9 k-mesh for the density of states): 3.2 min on 16 vCPUs (Intel Xeon)."]}}